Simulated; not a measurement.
{"formula": "C8H24FeN2Se10Sn4", "space_group": "I-4", "property": "band gap", "method": {"name": "HSE06, without phonons or spin–orbit coupling, but for the values that name the coupling", "program": "dft", "known_error": "In our tests on 44 magnetic insulators of 3d metals, HSE06 missed the measured gap, mostly an edge of absorption, by 0.7 eV on average, and was usually too wide."}, "notes": ["HSE06 can open a false gap in a magnetic chalcogenide, pnictide or intermetallic compound of V, Cr, Fe, Co or Ni that is really a metal, or make a real gap far too wide: in one of our tests three times the measured one.", "That is with the moments along c, and is only an estimate, since a magnet's band edges may be other states in the two methods.", "The remaining notes are on the crystal's structure and ground state.", "r²SCAN+rVV10 can choose the wrong magnetic order, or give one to a crystal that really has none."], "caution": "The crystal's structure or ground state is in some doubt; see the notes after the results.", "structure": {"cell": {"a": 9.816, "c": 15.344}, "sites": [["N", "2a", 0, 0, 0], ["N", "2c", 0, 0.5, 0.25], ["H", "8g", 0.0226, 0.15, 0.0963], ["H", "8g", 0.0556, 0.3624, 0.1519], ["H", "8g", 0.0528, 0.7066, 0.2354], ["H", "8g", 0.0649, 0.1384, 0.9029], ["H", "8g", 0.0943, 0.378, 0.3454], ["H", "8g", 0.1021, 0.8118, 0.0143], ["Fe", "2b", 0, 0, 0.5], ["Sn", "8g", 0.0793, 0.3097, 0.6563], ["C", "8g", 0.0325, 0.6194, 0.1934], ["C", "8g", 0.0593, 0.8906, 0.0562], ["Se", "4f", 0, 0.5, 0.5539], ["Se", "8g", 0.1153, 0.7811, 0.7489], ["Se", "8g", 0.118, 0.8165, 0.4266]], "relaxed_in": "r²SCAN+rVV10", "starting_structure": "a calculated one from the Materials Project"}, "values": {"band_gap_eV": 2.03, "gap_type": "direct", "valence_top_at": "Γ", "conduction_bottom_at": "Γ", "least_direct_gap_eV": 2.03, "band_gap_with_spin_orbit_eV": 2.03}, "ground_state": {"method": "r²SCAN+rVV10", "program": "dft", "energy_above_hull_meV_per_atom": 79, "band_gap_eV": 0.66, "band_gap_with_spin_orbit_eV": 0.66, "magnetic_order": "ferromagnetic", "kind_of_order_is_decided_in_this_method": false}, "notes_on_the_results": {"notes": ["Both edges belong to the majority spin.", "Spin–orbit coupling doesn't change the gap in r²SCAN+rVV10 on this structure, and so is taken not to change HSE06's.", "The remaining notes are on the crystal's structure and ground state.", "The magnetic order is undecided, since the lowest states are too close to rank with confidence. The spins lie 9.8 Å or more apart and hardly couple, so they would be paramagnetic at all but the lowest temperatures."]}, "run_times": {"this_property": ["HSE06 single point with band energies (49 atoms, 16 k-points, bands at 2 k-points, spin-polarised): 2.0 min on 32 vCPUs (Intel Xeon)."]}}